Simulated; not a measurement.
{"fragment": "SiH2Cl", "formula": "SiH2Cl", "covered_by": "CO*, 12 in the cell, or 9.6 a nm²", "face": "tetragonal WSi₂(112)", "about": "Part of a network of reactions for the thermal atomic layer deposition of WSi2 on itself. The slab was cut from the crystal at rev-vdW-DF2's lattice (a = 3.226, c = 7.858 Å), and is 8.4 Å thick, with its lowest 57% of atoms held and Si outermost. In rev-vdW-DF2 it had the lowest surface energy of 19 endings of 9 low-index faces that aren't polar, each in its smallest cell, at chemical potentials midway between those of the film's equilibria with its two neighbouring solids. In rev-vdW-DF2's tests of this slab with Cl, CO and an adatom, a finer k-mesh than the energies' moved an energy of adsorption by up to 0.005 eV (0.3%), a wider cell (where the site was the same) by 0.04 eV (2.4%), and more held layers by 0.09 eV (5.5%), where the percentages are of those energies' mean size. Its outer atoms shift off their symmetric places, in patterns that lie within 0.02 eV a cell of one another. The film is taken to be this form of the crystal, though it may grow in another, or be amorphous.", "method": "Plane-wave PAW DFT in our DFT code. rev-vdW-DF2 made the structures and vibrations, from starts that learned potentials proposed, and r²SCAN+rVV10, optB88-vdW and RPBE are single points on those structures. optB88-vdW is close kin to rev-vdW-DF2, so their agreement shows little. RPBE has no dispersion, so it binds large fragments too weakly, to the slab and to each other. A star marks what is adsorbed. Energies are electronic, with no zero-point energy unless they say so. PET-MAD ran with D3 dispersion. The slab is W24Si60, with its lowest 48 atoms held, in a cell of 1.24 nm² by 25 Å, with a dipole correction. Its k-mesh is 2×2 shifted for structures and 3×3 for energies, which are extrapolated from a Gaussian smearing of 0.2 eV. Each energy had a search for lower electronic states. rev-vdW-DF2's also tested for a magnet, and the other methods have spin only where it found one. In a bond or a structure the slab's atoms are marked (s) and the layer's (l), and z is from the slab's highest atom under the layer alone. Atoms count as bonded within 1.22 times the sum of their covalent radii plus 0.1 Å, and hollows of different stacking aren't told apart. Wavenumbers are with the slab held still, so by the reduced mass the stretch of a bond to one of its atoms is too low, by up to about half where that atom is much the lighter. The layer is held still too, so the stretch of a heavy atom's bond to one of its light atoms can be several times too low. The layer's copies are spectators, and whatever the equation names is added to them. Every structure has that same count, which stay whole on the slab but are arranged anew, and its energy is taken against the layer alone, as its own search arranged it, which needn't be the lowest way. What is added can squeeze the spectators into the rest of a small cell, which can cost more than on a wide face at this coverage. Only a metal atom that is added, bare or in a complex, may bond to spectators, and not if one of its ligands is their like. Any other bond to one counts as another species, and so as another step. Whether such a layer would form, or last at a process's temperature, isn't tested here.", "the_layer_alone_in_rev-vdW-DF2": {"copies_by_their_bonds": {"C to 2 Si": 5, "C to 1 W": 3, "C to 1 Si and 1 W": 3, "C to 1 Si": 1}, "it_rebuilds_the_face": "It moves atoms of the slab by up to about 1.7 Å."}, "known_errors": ["Against 9 binding energies of H, O and small molecules on Ru, Rh and Ir, derived from measurements, the mean absolute error was 0.33 eV (29% of the mean size) in rev-vdW-DF2, 0.49 (43%) in r²SCAN+rVV10, 0.33 (29%) in optB88-vdW and 0.29 (25%) in RPBE. In rev-vdW-DF2, all of them were too strong. RPBE's error is mostly that of NH₃ and two alkanes, which it binds too weakly or not at all. In rev-vdW-DF2, 7 differences between them of over 0.2 eV (0.61 on average) were 25% off, and 100% had the right sign. So rev-vdW-DF2 missed our pass mark (0.2 eV and 25%, with differences under 50% off and 85% right in sign). Trends between faces are barely tested. No measured case had a halogen, a precursor or a large ligand, or was on Mo or a compound.", "That check is of clean faces. Among spectators only two values were checked, water's binding among O on Ru and CO's barrier to burning among O on Rh (with 0.44 of a layer, against the measured 0.5), and the mean absolute error was 0.18 eV (20% of the mean size) in rev-vdW-DF2, 0.33 (37%) in r²SCAN+rVV10, 0.18 (21%) in optB88-vdW and 0.27 (30%) in RPBE. These are too few for a pass.", "A lower arrangement may exist. A fragment that is no step's reactant has seldom had such a start.", "Of 161 random states and tops on covered faces, a search twice as long from another seed found one lower by over 0.1 eV for 29 (18%), by 1.12 eV at most, and only a higher one for 25. It found one for 1 of the 2 that had none.", "In 14 random cases with no spin in the narrower cells, VASP's r²SCAN+rVV10 gave the saddles' heights over their two ends within 0.008 eV of this program's on average (1.0% of their mean size), and 0.04 eV at worst."], "search": "The learned potential PET-MAD relaxed 124 starts, and then 96 changes to the lowest. Some were set aside, as two spectators came within bonding distance (35 starts); it bonded to a spectator (35 starts); one of the slab's atoms left its site (15 starts); it broke up (1 start); a spectator rose out of contact with the slab (1 start). Another learned potential relaxed the lowest again. DFT relaxed 2 of the proposed structures.", "reaction": "SiH4(g) + HCl(g) → SiH2Cl* + 1.5 H2(g)", "its_energy_eV": {"covered": {"r²SCAN+rVV10": -1.4, "optB88-vdW": -1.42, "RPBE": -0.47, "signs": "agree"}, "clean": {"rev-vdW-DF2": -1.7, "r²SCAN+rVV10": -1.8, "optB88-vdW": -1.76, "RPBE": -1.2}}, "rise_from_the_clean_face_eV": {"r²SCAN+rVV10": 0.41, "optB88-vdW": 0.34, "RPBE": 0.73, "signs": "agree"}, "in_rev-vdW-DF2": {"bonded": "Si to 1 Si", "bonded_on_the_clean_face": "Si to 1 Si", "bonds_to_the_slab_Å": {"Si1–Si(s)": [2.38]}, "own_bonds_Å": {"Si1–H2": 1.49, "Si1–H3": 1.49, "Si1–Cl4": 2.07}, "bader_charge_e": 0.12, "bader_charges_e": {"Si1": 2.08, "H2": -0.6, "H3": -0.63, "Cl4": -0.72}, "work_function_eV": {"the_layer_alone": 5.65, "with_it": 5.89}, "wavenumbers_cm-1": "34 67 103 121 283 452 522 660 766 897 2181 2202", "to_the_nearest_spectators_Å": ["H3–O(l) 2.61", "H2–O(l) 2.81", "Si1–O(l) 3.10"], "structure_Å": "Si1 0.00 0.00 2.31; H2 1.30 0.46 2.87; H3 0.04 -1.46 2.04; Cl4 -1.48 0.39 3.70; Si(s) -0.45 1.43 0.46; O(l) 0.40 -3.99 1.51; O(l) 3.45 1.99 1.87; O(l) 0.06 2.90 1.23"}, "doubts": ["Some of these results are doubtful; see the notes after them."], "notes_on_the_results": {"doubts": ["SiH2Cl*, with the layer, moves an atom of the slab by about 1.74 Å, so it doesn't simply lie on the face as that was cut.", "The layer itself may not last. In rev-vdW-DF2 a structure of it in which one of the slab's atoms left its site lay 1.03 eV lower, and was set aside."]}, "run_times": ["a search for a fragment's layers with the learned potential PET-MAD (140 atoms): 8,206 s on 16 vCPUs (AMD EPYC).", "anneals by molecular dynamics, and relaxations with a learned potential, and not DFT (108 atoms): 87 s on one shared H100.", "relaxations with a learned potential, and not DFT, 2 runs (108 to 112 atoms): 1 to 2 s each on one shared H100.", "rev-vdW-DF2 relaxation of a slab in our DFT code, 7 runs (108 to 112 atoms): 209 to 1,120 s each on 16 vCPUs (AMD EPYC, Intel Xeon).", "rev-vdW-DF2 single point on a slab in our DFT code, with a search for lower electronic states, 5 runs (108 to 112 atoms): 22 to 519 s each on 16 vCPUs (AMD EPYC, Intel Xeon).", "a search for a fragment's poses with the learned potential PET-MAD (88 atoms): 281 s on 16 vCPUs (AMD EPYC).", "a search for a fragment's poses among spectators with the learned potential PET-MAD (112 atoms): 737 s on 16 vCPUs (Intel Xeon).", "r²SCAN+rVV10 single point on a slab in our DFT code, with a search for lower electronic states, 3 runs (108 to 112 atoms): 176 to 243 s each on 16 vCPUs (AMD EPYC, Intel Xeon).", "optB88-vdW single point on a slab in our DFT code, with a search for lower electronic states, 3 runs (108 to 112 atoms): 64 to 102 s each on 16 vCPUs (AMD EPYC, Intel Xeon).", "RPBE single point on a slab in our DFT code, with a search for lower electronic states, 3 runs (108 to 112 atoms): 51 to 69 s each on 16 vCPUs (AMD EPYC, Intel Xeon).", "rev-vdW-DF2 force constants of an adsorbate by finite differences in our DFT code (112 atoms): 906 s on 16 vCPUs (Intel Xeon)."]}